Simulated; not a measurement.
{"formula": "Hf2Ni6Ge", "space_group": "P-3m1", "property": "plasma frequency and Fermi velocity", "method": {"name": "r²SCAN", "program": "The DFT code and BoltzTraP2 26.3.1", "known_error": "In our tests on 28 metals, its plasma frequencies missed the measured ones by 13% in the median and were mostly too high, most of all in the magnets Fe and FeSn, at 1.7 and 2.6 times the measured."}, "notes": ["BoltzTraP2 interpolated the bands from 3976 irreducible k-points. The sums over the Fermi surface are at 300 K, without spin–orbit coupling. The plasma frequency is Drude's, unscreened. All electrons are taken to have one mean free path λ, which isn't calculated. Correlations that make electrons heavier are left out."], "structure": {"cell": {"a": 5.031, "c": 5.364}, "sites": [["Hf", "2d", "1/3", "2/3", 0.1621], ["Ni", "6i", 0.1758, 0.8242, 0.6731], ["Ge", "1a", 0, 0, 0]], "relaxed_in": "r²SCAN", "starting_structure": "a calculated one from the Alexandria database"}, "values": {"plasma_frequency_eV": 3.26, "rms_fermi_velocity_1e5_m_per_s": 2.99, "resistivity_times_mean_free_path_1e-16_ohm_m2": 15.6, "lowest_plasma_frequency_eV": 2.87, "highest_plasma_frequency_eV": 3.93, "resistivity_times_mean_free_path_along_best_axis_1e-16_ohm_m2": 13.5, "resistivity_times_mean_free_path_along_worst_axis_1e-16_ohm_m2": 17.0}, "ground_state": {"method": "r²SCAN", "program": "dft", "energy_above_hull_meV_per_atom": 96, "magnetic_order": "none"}, "notes_on_the_results": {"notes": ["The plasma frequency is 2.87 eV in the ab plane and 3.93 along c, with a root mean square of 3.26. On their own k-mesh, these sums have 0.60 states per eV and atom at the Fermi level.", "The resistivity times λ is 17.0 × 10⁻¹⁶ Ω m² in the ab plane and 13.5 along c, with a harmonic mean of 15.6."]}, "run_times": {"this_property": ["r²SCAN single point with band energies (9 atoms, 486 k-points, bands at 88 k-points): 23 s on 4 vCPUs (Intel Xeon).", "r²SCAN single point with band energies, 12 runs (9 atoms, 486 k-points): from 12 s (bands at 485 k-points) to 33 s (bands at 994 k-points) on 16 vCPUs, summing to 4.2 min.", "BoltzTraP2, band interpolation and Boltzmann transport, 4 runs (9 atoms, 6 bands): from 3 s (88 irreducible k-points) to 13 s (1,286 irreducible k-points) on 4 vCPUs (AMD EPYC), summing to 25 s.", "BoltzTraP2, band interpolation and Boltzmann transport (9 atoms, 6 bands, 3,976 irreducible k-points): 58 s on 32 vCPUs (AMD EPYC).", "Together these used 1.7 vCPU-hours."]}}